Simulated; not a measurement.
{"formula": "Sr3CrN3", "space_group": "Cmcm", "property": "magnetic ground state among collinear orders", "method": {"name": "r²SCAN", "program": "dft", "known_error": "On insulators without a U in our tests, it told rightly whether a magnet has a net moment or is an antiferromagnet in 124 of 135, missed measured ordered moments by 0.4 μB on average, and gave an order to 9 of 22 that really have none. Its competing phases and elements may have used any of our builds. Put on one zero, their energies agreed within 0.13 meV per atom in nine of ten, but about one magnetic run in fifty ended in another state."}, "notes": ["The moments are spins alone, and a site's is that within a sphere whose radius is about 0.4 of its atom's shortest bond.", "A label such as N2 counts that element's sites, in the structure's order."], "caution": "Some of these results are doubtful; see the notes after them.", "structure": {"cell": {"a": 8.817, "b": 10.729, "c": 5.39}, "sites": [["Sr", "4c", 0, 0.1098, 0.25], ["Sr", "8g", 0.2099, 0.3827, 0.25], ["Cr", "4c", 0, 0.7001, 0.25], ["N", "4c", 0, 0.8728, 0.25], ["N", "8g", 0.1818, 0.6336, 0.25]], "relaxed_in": "r²SCAN", "starting_structure": "a calculated one from the Alexandria database"}, "values": {"magnetic_order": "antiferromagnetic", "kind_of_order_is_decided_in_this_method": true, "net_moment_μB_per_formula_unit": 0.0, "site_moments_μB": {"Cr": [0.69, -0.69], "N2": [0.05, -0.05]}, "list_of_orders": [{"order": "the ground state's order (spins opposed in all of the Cr–Cr pairs at 5.06 Å, all at 5.28 Å and none at 6.94 Å)", "energy_meV_per_magnetic_atom": -23}, {"order": "spins opposed in none of the Cr–Cr pairs at 5.06 Å, half at 5.28 Å and half at 6.94 Å", "energy_meV_per_magnetic_atom": -22}, {"order": "spins opposed in all of the Cr–Cr pairs at 5.06 Å, none at 5.28 Å and all at 6.94 Å", "energy_meV_per_magnetic_atom": -22}, {"order": "spins opposed in half of the Cr–Cr pairs at 5.06 Å, half at 5.28 Å and none at 6.94 Å", "energy_meV_per_magnetic_atom": -7.7}, {"order": "parallel spins", "energy_meV_per_magnetic_atom": 0}]}, "ground_state": {"method": "r²SCAN", "program": "dft", "energy_above_hull_meV_per_atom": 65}, "notes_on_the_results": {"notes": ["By their coarse meshes of k-points, the list's energies can be several meV off.", "The crystal lies 65 meV per atom above another structure of this formula, one from the Materials Project in space group P6_3/m.", "Spins are opposed in all of the Cr–Cr pairs at 5.07 Å and in all at 5.28 Å. The spins form alternating (110) layers, 2.7 to 4.1 Å apart.", "This is the lowest state found from 15 collinear starts. The list's distances and energies, per Cr, are from rougher runs with fewer k-points, on the structure relaxed from parallel spins. With the two compared states relaxed and with the full k-points, this state lies 24 meV per Cr below parallel spins. The list leaves out further states, from −6.9 up. In the list, the state at 0 is a metal.", "Without a U, the gap in r²SCAN of a compound with moments on an open d shell can be several times too narrow."]}}